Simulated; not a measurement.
{"formula": "NiMn3O8", "space_group": "R-3m", "property": "Bader charges", "method": {"name": "r²SCAN+U (U = 2.4 eV on Ni and 1.7 eV on Mn), with Bader's analysis of the density", "program": "our DFT code", "known_error": "In our tests on over 100 crystals, our DFT code's and VASP's mean charges of an element differed by 0.01 e in the median, and by about 0.3 e at most, in perchlorates, where our DFT code's match a calculation with all the electrons."}, "notes": ["Sites are numbered by element in the order of the structure's list, and are given only where an element's atoms differ by 0.05 e or more.", "A Bader charge is not an oxidation state: in a salt it's usually smaller, and in an alloy it also counts how the atoms share the space.", "Our own script averages the atoms' charges, and gives any maximum of the density on a bond between two like atoms of a non-metal or metalloid to those atoms.", "The remaining notes are on the crystal's structure and ground state.", "In our tests on oxides, the gap in r²SCAN with a U missed measured ones by 0.5 eV on average, and was about as often too wide as too narrow.", "r²SCAN+U can choose the wrong magnetic order, or give one to a crystal that really has none."], "values": {"mean_charges_e": {"Ni": 1.53, "Mn": 1.99, "O": -0.94}, "charges_of_unlike_sites_e": {"O1": -0.99, "O2": -0.92}, "mean_basin_volumes_Å3": {"Ni": 6.7, "Mn": 6.8, "O": 12.7}}, "structure": {"cell": {"a": 5.706, "c": 13.668}, "sites": [["Ni", "3a", 0, 0, 0], ["Mn", "9d", 0.5, 0, 0.5], ["O", "6c", 0, 0, 0.2373], ["O", "18h", 0.1468, 0.8532, 0.0866]], "relaxed_in": "r²SCAN+U (U = 2.4 eV on Ni and 1.7 eV on Mn)", "starting_structure": "a calculated one from the Alexandria database"}, "ground_state": {"method": "r²SCAN+U", "program": "our DFT code", "energy_above_hull_meV_per_atom": 122, "magnetic_order": "antiferromagnetic"}, "notes_on_the_results": {"notes": ["The remaining notes are on the crystal's structure and ground state.", "Another structure of this formula, one from the Materials Project in space group R-3m too but with its atoms arranged differently, lies 9 meV per atom below the crystal."]}, "run_times": {"this_property": ["Our DFT code, r²SCAN+U single point with Bader charges (24 atoms, 200 k-points, spin-polarised): 34 s on 16 vCPUs (Intel Xeon)."]}}